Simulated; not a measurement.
{"step": "cyclo[C(C(C)(CH))CCC(CH3)(O)CHCH]* + O* → cyclo[C(C(C)2)CCC(CH3)(O)CHCH]* + OH*", "face": "Ru(10-11)", "about": "Part of a network of reactions for the thermal atomic layer deposition of Ru on itself. The slab was cut from the crystal at rev-vdW-DF2's lattice (a = 2.711, c = 4.276 Å), and is 6.5 Å thick, with its lowest 50% of atoms held. In rev-vdW-DF2 its surface energy is 10% above that of the lowest face that was tried, (0001). In rev-vdW-DF2's tests of this slab with Cl, CO and an adatom, a finer k-mesh than the energies' moved an energy of adsorption by up to 0.02 eV (1.0%), a wider cell (where the site was the same) by 0.008 eV (0.4%), and more held layers by 0.09 eV (4.8%), where the percentages are of those energies' mean size.", "method": "Plane-wave PAW DFT in our DFT code. rev-vdW-DF2 made the structures and vibrations, from starts that learned potentials proposed, and r²SCAN+rVV10, optB88-vdW and RPBE are single points on those structures. optB88-vdW is close kin to rev-vdW-DF2, so their agreement shows little, and RPBE has no dispersion, so it binds large fragments too weakly. A star marks what is adsorbed. Each fragment is alone in its cell on a clean face, where a film that grows is crowded and rough. Energies are electronic, with no zero-point energy unless they say so. The slab is Ru96, with its lowest 48 atoms held, in a cell of 1.59 nm² by 25 Å, with a dipole correction. Its k-mesh is 2×2 shifted for structures and 2×2 shifted for energies, which are extrapolated from a Gaussian smearing of 0.2 eV. Each energy had a search for lower electronic states. rev-vdW-DF2's also tested for a magnet, and the other methods have spin only where it found one. Wavenumbers are with the slab held still, so by the reduced mass the stretch of a bond to one of its atoms is too low, by up to about half where that atom is much the lighter. Reactants and products are each at their lowest found, and apart, from runs that aren't among those timed here. Atoms count as bonded within 1.22 times the sum of their covalent radii plus 0.1 Å, and hollows of different stacking aren't told apart.", "search": "The learned potential PET-MAD began 18 scans and 40 guesses with the bonds half made, and refined the lowest, which it also tried at 24 other places. Another learned potential climbed from 32 copies of the lowest tops. DFT tried 3 of the lowest paths, and a lower one may exist. Moves between sites and conformers are taken to be faster than the step. One calculator jumped between all these structures, which is the likely cause of any warning on its trajectory's energy.", "known_errors": ["Against 15 barriers of small molecules on Ru, Rh, Ir and NiAl, derived from measurements (three are those of functionals that match molecular beams, one of them RPBE), the mean absolute error was 0.41 eV (46% of the mean size) in rev-vdW-DF2, 0.50 (55%) in r²SCAN+rVV10, 0.35 (39%) in optB88-vdW and 0.16 (18%) in RPBE. On average rev-vdW-DF2 put the 7 from the gas 0.56 eV (77%) too low, the 5 splittings on the surface 0.29 eV (31%) too low and the 3 recombinations 0.28 eV (22%) too high. In rev-vdW-DF2, 29 differences between them of over 0.2 eV (0.87 on average) were 58% off, and 86% had the right sign. So rev-vdW-DF2 missed our pass mark (0.2 eV and 25%, with differences under 50% off and 85% right in sign). RPBE met it. Trends between faces are barely tested. No measured case had a halogen, a precursor or a large ligand, or was on Mo or a silicide.", "A random 162 steps were searched again on PET-MAD alone, about three times as hard and from another seed. In rev-vdW-DF2 its top was over 0.1 eV lower (about 14% of a typical barrier) in 24, and that much higher in 11. Only 10 of the lower ones were converged saddles that lead to the products, and those were at most 0.5 eV lower.", "As a test of the program alone, VASP made r²SCAN+rVV10 single points on the same structures for 1099 steps of smaller fragments without spin. Its barriers differed from our DFT code's by a mean 0.004 eV (0.6% of their mean size), and by at most 0.03."], "outcome": "The top is a saddle that was converged on DFT's forces, with a negative curvature along its mode. DFT relaxations from its two sides gave the structures before and after it. Those could stop at 0.05 eV/Å, so either may be a shelf and no true minimum.", "top_above_the_reactants_eV": {"rev-vdW-DF2": 1.9, "r²SCAN+rVV10": 1.98, "optB88-vdW": 1.92, "RPBE": 1.93, "range": "0.08 eV, 4% of their mean size (0.08 eV without RPBE)"}, "reaction_energy_eV": {"rev-vdW-DF2": 0.8, "r²SCAN+rVV10": 0.75, "optB88-vdW": 0.84, "RPBE": 0.82, "range": "0.09 eV, 11% of their mean size (0.09 eV without RPBE)", "signs": "agree"}, "rates": {"about": "By transition-state theory, at kT/h over the highest in free energy of the top and the two sides, with no tunnelling, diffusion or count of equivalent paths. Where two fragments meet, a constant is per site, and is to be multiplied by both coverages. The adsorbate's atoms vibrate harmonically on a rigid slab, with imaginary modes and those under 50 cm⁻¹ raised to that, which understates the entropy of what is loosely bound.", "°C": [200, 300, 400], "forward": {"rev-vdW-DF2_zero_point_change_to_the_top_eV": -0.15, "rev-vdW-DF2_prefactor_over_the_top_at_300_°C_per_s": "1.3e+13", "log10_rate_constant_per_s": {"rev-vdW-DF2": [-5.6, -2.3, 0.1], "r²SCAN+rVV10": [-6.4, -3.0, -0.5], "optB88-vdW": [-5.7, -2.4, 0.0], "RPBE": [-5.9, -2.5, -0.2], "range": [0.8, 0.7, 0.6], "range_without_RPBE": [0.8, 0.7, 0.6]}}, "backward": {"rev-vdW-DF2_zero_point_change_to_the_top_eV": -0.15, "rev-vdW-DF2_prefactor_over_the_top_at_300_°C_per_s": "1.2e+13", "log10_rate_constant_per_s": {"rev-vdW-DF2": [2.9, 4.7, 6.0], "r²SCAN+rVV10": [1.5, 3.5, 5.0], "optB88-vdW": [3.1, 4.9, 6.2], "RPBE": [2.7, 4.6, 5.9], "range": [1.6, 1.4, 1.2], "range_without_RPBE": [1.6, 1.4, 1.2]}}}, "in_rev-vdW-DF2": {"apart": {"cyclo[C(C(C)(CH))CCC(CH3)(O)CHCH]*": "C to 4 Ru; C to 2 Ru (×4); C to 1 Ru (×3); O to 2 Ru", "O*": "O to 3 Ru", "cyclo[C(C(C)2)CCC(CH3)(O)CHCH]*": "C to 4 Ru; C to 1 Ru (×3); C to 3 Ru; C to 2 Ru (×2); O to 2 Ru", "OH*": "O to 3 Ru"}, "along_the_path": {"before": {"eV_against_the_top_on_the_structures_mesh": -1.84, "parting_C3–H4_Å": 1.1, "forming_H4–O18_Å": 2.79, "bonded": "C to 4 Ru; C to 2 Ru (×4); C to 1 Ru (×3); O to 2 Ru; O to 3 Ru"}, "top": {"eV_against_the_top_on_the_structures_mesh": 0.0, "parting_C3–H4_Å": 1.52, "forming_H4–O18_Å": 1.19, "bonded": "C to 3 Ru; C to 2 Ru (×4); C to 1 Ru (×3); O to 2 Ru (×2)"}, "after": {"eV_against_the_top_on_the_structures_mesh": -0.64, "parting_C3–H4_Å": 3.41, "forming_H4–O18_Å": 0.97, "bonded": "C to 3 Ru (×2); C to 2 Ru (×3); C to 1 Ru (×3); O to 2 Ru; O to 3 Ru"}}, "at_the_top": {"bonds_to_the_slab_Å": {"C1–Ru(s)": [1.97, 2.06, 2.32], "C2–Ru(s)": [2.35, 2.43], "C3–Ru(s)": [2.03, 2.16], "C5–Ru(s)": [2.17], "C6–Ru(s)": [2.14, 2.22], "C7–Ru(s)": [2.03, 2.15], "O13–Ru(s)": [2.1, 2.18], "C14–Ru(s)": [2.29], "C16–Ru(s)": [2.3], "O18–Ru(s)": [2.05, 2.08]}, "own_bonds_Å": {"C1–C2": 1.47, "C2–C3": 1.46, "C2–C5": 1.46, "C5–C6": 1.45, "C6–C7": 1.43, "C7–C8": 1.54, "C8–C9": 1.52, "C8–O13": 1.49, "C8–C14": 1.54, "C5–C16": 1.47, "C14–C16": 1.42, "H4–O18": 1.19}, "bader_charge_e": -2.69, "bader_charges_e": {"C1": -0.48, "C2": -0.06, "C3": -0.52, "C5": -0.09, "C6": -0.25, "C7": -0.32, "C8": 0.44, "C9": 0.03, "O13": -0.93, "C14": -0.12, "C16": -0.1, "O18": -0.95}, "work_function_eV": {"clean": 5.2, "with_it": 4.89}, "d_band_centre_of_the_bonded_atoms_when_clean_eV": -1.38, "largest_move_of_a_slab_atom_Å": 0.24, "wavenumbers_cm-1": "1522i 125 144 193 211 223 248 263 276 280 335 359 373 403 428 455 465 484 502 528 541 559 568 621 631 648 677 746 763 770 851 892 926 1005 1019 1044 1064 1089 1105 1153 1194 1225 1279 1313 1329 1344 1400 1420 1430 2939 3018 3023 3040 3064", "structure_Å": "C1 0.00 0.00 1.02; C2 1.17 -0.64 1.64; C3 1.30 -2.09 1.48; H4 0.37 -3.26 1.79; C5 2.26 0.31 1.85; C6 1.99 1.66 1.37; C7 3.01 2.65 1.37; C8 4.30 2.47 2.19; C9 4.22 3.07 3.58; H10 4.06 4.16 3.49; H11 5.15 2.89 4.14; H12 3.37 2.64 4.14; O13 5.47 3.09 1.52; C14 4.63 0.96 2.23; H15 5.56 0.74 2.77; C16 3.63 -0.05 2.21; H17 3.80 -1.00 2.71; O18 -0.17 -4.27 1.46; Ru(s) 0.40 -1.84 -0.33; Ru(s) 0.21 1.88 0.20; Ru(s) -1.70 -0.19 0.06; Ru(s) 2.16 0.22 -0.31; Ru(s) 2.95 -2.34 0.10; Ru(s) 3.80 2.34 -0.48; Ru(s) 1.91 4.05 0.15; Ru(s) 5.58 4.40 -0.22; Ru(s) 6.44 1.96 0.04; Ru(s) 4.74 -0.11 0.20; Ru(s) -1.33 -3.92 -0.22; Ru(s) 1.23 -4.41 -0.02"}}, "notes": ["Whatever has over nine atoms other than H is in a wider cell than the rest. Each energy is taken against its own cell's clean slab."], "run_times": ["a search for a fragment's poses with the learned potential PET-MAD (113 atoms): 1,028 s on 16 vCPUs (AMD EPYC).", "a search for a step's saddles with the learned potential PET-MAD (114 atoms): 2,164 s on 16 vCPUs (Intel Xeon).", "rev-vdW-DF2 search for a saddle and its ends in our DFT code, with the learned potential PET-MAD choosing the steps, 2 runs (114 atoms): 1,148 to 2,046 s each on 16 vCPUs (Intel Xeon).", "rev-vdW-DF2 relaxation of a slab in our DFT code (96 atoms): 107 s on 16 vCPUs (Intel Xeon).", "rev-vdW-DF2 single point on a slab in our DFT code, with a search for lower electronic states, 3 runs (96 to 114 atoms): 45 to 838 s each on 16 vCPUs (AMD EPYC, Intel Xeon).", "r²SCAN+rVV10 single point on a slab in our DFT code, with a search for lower electronic states, 2 runs (96 to 114 atoms): 387 to 422 s each on 16 vCPUs (AMD EPYC, Intel Xeon).", "optB88-vdW single point on a slab in our DFT code, with a search for lower electronic states, 2 runs (96 to 114 atoms): 58 to 168 s each on 16 vCPUs (AMD EPYC).", "RPBE single point on a slab in our DFT code, with a search for lower electronic states, 2 runs (96 to 114 atoms): 39 to 70 s each on 16 vCPUs (AMD EPYC, Intel Xeon).", "searches for saddles and their ends with a learned potential, and not DFT (114 atoms): 20 s on one shared H100.", "rev-vdW-DF2 force constants of an adsorbate by finite differences in our DFT code, 3 runs (114 atoms): 2,015 to 4,820 s each on 16 vCPUs (AMD EPYC, Intel Xeon)."]}